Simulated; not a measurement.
{"formula": "Ni2Pt3Ag", "space_group": "P4/mmm", "property": "magnetic ground state among collinear orders", "method": {"name": "r²SCAN", "program": "dft", "known_error": "On metals of V to Ni other than oxides and halides in our tests, it told rightly whether a magnet has a net moment or is an antiferromagnet in 82 of 96, made strong magnets' net moments 14% too large on average, and gave moments to 13 of 22 that have no magnetic order. Its competing phases and elements may have used any of our builds. Put on one zero, their energies agreed within 0.13 meV per atom in nine of ten, but about one magnetic run in fifty ended in another state."}, "notes": ["The moments are spins alone, and a site's is that within a sphere whose radius is about 0.4 of its atom's shortest bond.", "A label such as Pt1 counts that element's sites, in the structure's order.", "The values with spin–orbit coupling rest on a further run, with no atom moved and the spins started along c. All the others leave it out.", "Moments that are too large can reverse the polarisation's sign, as they do in iron.", "In our tests r²SCAN made most magnetic metals' net moments too large, a few by over half. A weak moment can be several times too large, and even a large one may not be real."], "caution": "Some of these results are doubtful; see the notes after them.", "values": {"magnetic_order": "ferromagnetic", "kind_of_order_is_decided_in_this_method": true, "net_moment_μB_per_formula_unit": 2.88, "magnetisation_T": 0.4, "site_moments_μB": {"Ni": 1.04, "Pt1": 0.41, "Pt2": 0.28}, "spin_polarisation_at_fermi_level_percent": -57, "with_spin_orbit": {"sizes_of_spin_moments_μB": {"Ni": 1.02, "Pt": {"from": 0.28, "to": 0.4}}, "net_spin_moment_μB_per_formula_unit": 2.84}, "without_it_on_the_same_k_points": {"sizes_of_spin_moments_μB": {"Ni": 1.07, "Pt": {"from": 0.31, "to": 0.41}}, "net_spin_moment_μB_per_formula_unit": 2.99}, "list_of_orders": [{"order": "spins opposed in none of the Ni–Ni pairs at 2.75 Å, none at 3.54 Å and all at 7.72 Å", "energy_meV_per_magnetic_atom": -6.7}, {"order": "parallel spins", "energy_meV_per_magnetic_atom": 0}, {"order": "spins opposed in none of the Ni–Ni pairs at 2.75 Å, all at 3.54 Å and all at 7.72 Å (no moment on Pt)", "energy_meV_per_magnetic_atom": 13.3}, {"order": "spins opposed in all of the Ni–Ni pairs at 2.75 Å, all at 3.54 Å and all at 7.72 Å (no moment on Pt)", "energy_meV_per_magnetic_atom": 23}]}, "structure": {"cell": {"a": 2.746, "c": 11.258}, "sites": [["Ni", "2g", 0, 0, 0.157], ["Pt", "1c", 0.5, 0.5, 0], ["Pt", "2h", 0.5, 0.5, 0.3085], ["Ag", "1b", 0, 0, 0.5]], "relaxed_in": "r²SCAN", "starting_structure": "a calculated one from the Alexandria database"}, "ground_state": {"method": "r²SCAN", "program": "dft", "energy_above_hull_meV_per_atom": 26}, "notes_on_the_results": {"notes": ["By their coarse meshes of k-points, the list's energies can be several meV off.", "The polarisation is averaged over about 0.1 eV, and is negative since it favours the minority spin.", "This is the lowest state found from 15 collinear starts. The list's distances and energies, per Ni, are from rougher runs with fewer k-points, on the structure relaxed from parallel spins. With the full k-points, and relaxed only where that promised a gain, the best other state lies 5.1 meV per Ni higher. The list leaves out further states, from +45 up."]}}